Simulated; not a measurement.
{"formula": "ZrAg", "space_group": "P4/nmm", "property": "surface energy and work function", "of": {"face": "(1 0 1)", "termination": "Zr, with Ag at 0.79 Å beneath it as cut"}, "method": {"name": "r²SCAN on a slab", "program": "dft", "known_error": "In our r²SCAN tests, work functions were 0.2 eV too low on average and up to 0.7 (37 faces of 16 crystals), and five elements' mean surface energies within 21% of measurement; compounds' are untested."}, "notes": ["The surface stress is rough: in our test on one face of a metal, it went from 0.8 to 1.9 N/m with the mesh and the thickness.", "The cut breaks 23.1 Zr–Ag (2.94 to 3.10 Å), 15.4 Zr–Zr (3.11 to 3.48 Å) and 7.7 Ag–Ag (2.88 Å) bonds per nm², for the two new faces together.", "The slab is bare and stoichiometric. A learned potential (PET-OMat) chose its cut and starting positions, from which r²SCAN relaxed it. A reconstruction may have been missed, and no other thickness was tried."], "values": {"surface_energy_J_per_m2": 1.77, "work_function_eV": 3.28, "tensile_surface_stress_averaged_over_directions_N_per_m": 1.9, "outer_atoms_move_out_from_slab_middle_A": {"Zr": -0.28}}, "structure": {"origin_choice": 2, "cell": {"a": 3.48, "c": 6.607}, "sites": [["Zr", "2c", 0.25, 0.25, 0.1443], ["Ag", "2c", 0.25, 0.25, 0.6128]], "relaxed_in": "r²SCAN", "starting_structure": "a measured one from the Crystallography Open Database", "slab": {"atoms": 20, "thickness_A": 15.4, "surface_cell": {"a": 3.48, "b": 7.47, "gamma": 90.0}}}, "ground_state": {"method": "r²SCAN", "program": "dft", "energy_above_hull_meV_per_atom": 0, "magnetic_order": "none"}, "notes_on_the_results": {"notes": ["Another cut of this face gives 1.76 J/m², as the mean of its two sides.", "Another cut of this face gives 1.78 J/m², as the mean of its two sides."]}, "run_times": {"this_property": ["The learned potential PET-OMat, first guess at the structure, which DFT may not use (4 atoms): 9 s on 4 vCPUs (AMD EPYC).", "The learned potential PET-OMat, screening and relaxations of candidate slabs, 3 runs (at most 112 atoms): from 22 s (1 face) to 1.7 min (14 faces) on 16 vCPUs, summing to 2.5 min.", "r²SCAN relaxation in a fixed cell (8 atoms, 121 k-points, cell with vacuum, 3 steps): 17 s on 4 vCPUs (AMD EPYC).", "r²SCAN relaxation in a fixed cell, 5 runs (cell with vacuum, 5 steps): from 19 s (16 atoms, 66 k-points) to 1.7 min (40 atoms, 33 k-points) on 16 vCPUs (AMD EPYC), summing to 4.6 min.", "r²SCAN single point, 6 runs: from 12 s (4 atoms, 2,560 k-points) to 45 s (8 atoms, 1,408 k-points) on 4 vCPUs (AMD EPYC), summing to 2.8 min.", "r²SCAN single point, 5 runs (cell with vacuum): from 21 s (16 atoms, 144 k-points) to 1.9 min (40 atoms, 64 k-points) on 16 vCPUs (AMD EPYC), summing to 5.5 min.", "Together these used 3.6 vCPU-hours.", "These runs were for 6 cuts of its faces together."]}}